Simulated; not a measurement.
{"formula": "Ba2MnAlS5", "space_group": "Cmc2_1", "property": "lattice thermal conductivity", "of": {"temperature_K": 300}, "method": {"name": "harmonic phonons by finite displacements in r²SCAN+rVV10", "program": "Our DFT code for the forces and phonopy 4.13 for the interpolation, with our own scripts for the force constants and sums", "known_error": "In our tests of r²SCAN, 11 of 136 crystals with a measured structure had an imaginary mode, and in 7 crystals whose lowest mode was at 20i to 73i cm⁻¹, VASP's lay within 9 cm⁻¹ of it."}, "notes": ["Wavevectors q are in the reciprocal axes of the conventional cell. After ≡ comes the shortest equivalent one.", "The remaining notes are on the crystal's structure and ground state.", "r²SCAN+rVV10 can choose the wrong magnetic order, or give one to a crystal that really has none."], "caution": "Some of these results are doubtful; see the notes after them.", "values": {"conductivity_W_per_m_K": null}, "structure": {"cell": {"a": 3.962, "b": 17.567, "c": 12.552}, "sites": [["Ba", "4a", 0, 0.119, 0], ["Ba", "4a", 0, 0.137, 0.3768], ["Mn", "4a", 0, 0.2094, 0.6622], ["Al", "4a", 0, 0.4297, 0.2504], ["S", "4a", 0, 0.0652, 0.6504], ["S", "4a", 0, 0.291, 0.0434], ["S", "4a", 0, 0.3105, 0.3117], ["S", "4a", 0, 0.3391, 0.6835], ["S", "4a", 0, 0.5015, 0.3937]], "relaxed_in": "r²SCAN+rVV10", "starting_structure": "a calculated one from the Alexandria database"}, "ground_state": {"method": "r²SCAN+rVV10", "program": "our DFT code", "energy_above_hull_meV_per_atom": 82, "magnetic_order": "antiferromagnetic"}, "notes_on_the_results": {"notes": ["No conductivity was calculated, since the Boltzmann equation needs every phonon to be real.", "With so small a gap the electrons are smeared by 0.15 eV, as a metal's are, which can put some of them across it.", "There are imaginary modes at 4 of the 6 wavevectors that were calculated. The lowest calculated mode is 126i cm⁻¹ at the zone-boundary point q = (1, 0, 0) ≡ (0, 1, 0). It has 95% of its kinetic energy on S, and moves the atoms mostly along a. S moves furthest. So the crystal would distort at 0 K, unless zero-point motion prevents it. Heat can make such a structure stable, which harmonic phonons can't show.", "The remaining notes are on the crystal's structure and ground state.", "Calculated moments can open a gap as narrow as this crystal's in one that is really a metal, as r²SCAN's do in TaSe₂, though a real gap may also be wider."]}, "run_times": {"this_property": ["Our DFT code, r²SCAN+rVV10 single point, 145 runs (spin-polarised): from 26 s (18 atoms, 128 k-points) to 4.3 min (36 atoms, 64 k-points) on 16 vCPUs, summing to 3.4 h.", "phonopy, phonon spectrum and thermal properties from given force constants (18 atoms): 2 s on 4 vCPUs (Intel Xeon).", "phonopy, phonon density of states from given force constants (18 atoms): 2 s on 4 vCPUs (Intel Xeon).", "Together these used 54 vCPU-hours."]}}